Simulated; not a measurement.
{"formula": "Rb4N2Cl3", "space_group": "C2/c", "property": "relaxed structure and formation energy", "method": {"name": "r²SCAN+rVV10", "program": "dft"}, "notes": ["The hull is built from a list of measured and predicted phases of these elements, in the same method. Most of those were relaxed by a learned potential and then loosely by DFT, which in a few left the potential's cell as it was.", "A label such as Rb1 counts that element's sites, in the structure's order.", "The formation energy is relative to bcc Rb, N₂ molecules and Cl₂ molecules.", "Our list of phases has no other structure of this formula, so none was compared.", "r²SCAN+rVV10 can choose the wrong magnetic order, or give one to a crystal that really has none."], "caution": "Some of these results are doubtful; see the notes after them.", "structure": {"cell": {"a": 14.93, "b": 8.84, "c": 8.523, "beta": 93.58}, "sites": [["Rb", "8f", 0.0487, 0.2237, 0.011], ["Rb", "8f", 0.2168, 0.4409, 0.3469], ["N", "8f", 0.2476, 0.2767, 0.0624], ["Cl", "4e", 0, 0.5126, 0.25], ["Cl", "8f", 0.1317, 0.0973, 0.3632]], "relaxed_in": "r²SCAN+rVV10", "before_relaxation": {"source": "a calculated one from the Alexandria database", "space_group": "C2/c", "cell": {"a": 15.792, "b": 8.732, "c": 9.049, "beta": 97.66}, "sites": [["Rb", "8f", 0.0426, 0.229, 0.0292], ["Rb", "8f", 0.2225, 0.4512, 0.3261], ["N", "8f", 0.2289, 0.2739, 0.0442], ["Cl", "4e", 0, 0.5265, 0.25], ["Cl", "8f", 0.1325, 0.1004, 0.3788]]}}, "values": {"formation_energy_eV_per_atom": -1.548, "energy_above_hull_meV_per_atom": 55, "cohesive_energy_eV_per_atom": 3.42, "band_gap_eV": 0.95, "gap_is_direct": true, "least_direct_gap_eV": 0.95, "density_g_per_cm3": 2.82, "volume_Å3_per_atom": 31.19, "magnetic_order": "ferromagnetic", "kind_of_order_is_decided_in_this_method": false, "net_moment_μB_per_formula_unit": 1.0, "dimensions_of_bonding": 3, "is_polar": false, "nearest_neighbours_Å": {"N–N": 1.17, "Rb–N": 2.89, "Rb–Cl": 3.16}, "neighbours": {"Rb1": "2 N at 3.01 and 3.14 Å and 5 Cl (1 at 3.16, 1 at 3.27 and 3 at 3.37 Å)", "Rb2": "3 N (1 at 2.89, 1 at 3.11 and 1 at 3.12 Å) and 4 Cl at 3.26 to 3.35 Å", "N": "1 N at 1.17 Å and 5 Rb at 2.89 to 3.14 Å", "Cl1": "6 Rb (2 at 3.27, 2 at 3.35 and 2 at 3.37 Å)", "Cl2": "6 Rb at 3.16 to 3.37 Å"}, "lowest_mixture_of_other_formulas": [{"formula": "RbCl", "space_group": "Pm-3m", "share_of_atoms": 0.667, "formation_energy_eV_per_atom": -2.282, "structure_is_from": "the Materials Project"}, {"formula": "RbN2", "space_group": "Cmcm", "share_of_atoms": 0.333, "formation_energy_eV_per_atom": -0.246, "structure_is_from": "Alexandria"}], "energy_above_that_mixture_meV_per_atom": 55}, "notes_on_the_results": {"notes": ["DFT reaches this structure both by itself and after a learned potential has taken the relaxation's first steps. No distortion of lower symmetry was looked for, except any that an order of spins or orbitals brings, so the crystal may be unstable against one.", "The RbCl in the mixture lies 5 meV per atom below its usual form, which is in space group Fm-3m (COD 9009736).", "The magnetic order is undecided, since a rougher run with opposed spins, which are slight within the atomic spheres, ended near or below parallel spins and wasn't followed up.", "The band gap is direct, at Γ. Both edges of the gap belong to the majority spin. The conduction bands are as low at the zone-boundary point k = (0.5, 0.5, −0.5), to within 0.01 eV. Here k is in the reciprocal axes of the conventional cell.", "Where a spin is spread over several atoms, as here, the gap in r²SCAN+rVV10 was typically about half of HSE06's in our tests."], "on_the_method": {"known_error": "On compounds with a large volume per atom in our tests, it missed measured formation enthalpies by 0.06 eV per atom and volumes by 1.7% on average. Its competing phases and elements may have used any of our builds. Put on one zero, their energies agreed within 0.13 meV per atom in nine of ten, but about one magnetic run in fifty ended in another state."}}, "run_times": {"relaxation_and_ground_state": ["The learned potential PET-MAD, first guess at the structure, which DFT may not use (18 atoms): 22 s on 4 vCPUs (AMD EPYC).", "r²SCAN+rVV10 single point, 8 runs: from 8 s (18 atoms, 24 k-points, spin-polarised, light settings) to 33 s (18 atoms, 180 k-points) on 16 vCPUs (Intel Xeon), summing to 2.6 min.", "r²SCAN+rVV10 single point (18 atoms, 24 k-points, light settings): 17 s on 4 vCPUs (Intel Xeon).", "r²SCAN+rVV10 relaxation, 5 runs (18 atoms): from 10 s (72 k-points, 2 steps) to 31 s (36 k-points, spin-polarised, 6 steps) on 16 vCPUs (Intel Xeon), summing to 99 s.", "r²SCAN+rVV10 single point with band energies, 2 runs (18 atoms, 72 k-points, spin-polarised): 46 s (bands at 84 k-points) and 57 s (bands at 36 k-points) on 16 vCPUs (Intel Xeon).", "Together these used 98 vCPU-minutes."]}}